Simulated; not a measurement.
{"formula": "AuSbF6", "space_group": "P-1", "property": "Bader charges", "method": {"name": "r²SCAN, with Bader's analysis of the density", "program": "our DFT code", "known_error": "In our tests on over 100 crystals, our DFT code's and VASP's mean charges of an element differed by 0.01 e in the median, and by about 0.3 e at most, in perchlorates, where our DFT code's match a calculation with all the electrons."}, "notes": ["A Bader charge is not an oxidation state: in a salt it's usually smaller, and in an alloy it also counts how the atoms share the space.", "Our own script averages the atoms' charges, and gives any maximum of the density on a bond between two like atoms of a non-metal or metalloid to those atoms.", "The values leave out spin–orbit coupling.", "The remaining notes are on the crystal's structure and ground state.", "In our tests on compounds of Rh, Ir, Pd, Pt or Au with oxygen or a halogen, the gap in r²SCAN was typically 30 to 50% narrower than HSE06's, which may itself be too wide.", "With spin–orbit coupling a gap in r²SCAN is usually too narrow, so it needn't be nearer the real one than the gap without."], "caution": "The crystal's structure or ground state is in some doubt; see the notes after the results.", "structure": {"cell": {"a": 5.045, "b": 4.987, "c": 6.756, "alpha": 60.6, "beta": 76.05, "gamma": 62.41}, "sites": [["Au", "1a", 0, 0, 0], ["Sb", "1f", 0.5, 0, 0.5], ["F", "2i", 0.2156, 0.1073, 0.3084], ["F", "2i", 0.1811, 0.2103, 0.6747], ["F", "2i", 0.5232, 0.4157, 0.3031]], "relaxed_in": "r²SCAN", "starting_structure": "a calculated one, made by putting other elements into a structure from the Materials Project or the Crystallography Open Database and relaxing it with the learned potential PET-OMat"}, "values": {"mean_charges_e": {"Au": 0.75, "Sb": 3.39, "F": -0.69}, "mean_basin_volumes_Å3": {"Au": 29.0, "Sb": 8.3, "F": 15.3}}, "ground_state": {"method": "r²SCAN", "program": "our DFT code", "energy_above_hull_meV_per_atom": 50, "magnetic_order": "none"}, "notes_on_the_results": {"notes": ["The remaining notes are on the crystal's structure and ground state.", "The crystal's relaxation moved far from the starting structure."]}, "run_times": {"this_property": ["Our DFT code, r²SCAN single point with Bader charges (8 atoms, 320 k-points): 7 s on 16 vCPUs (AMD EPYC)."]}}